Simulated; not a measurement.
{"material": "amorphous Al₇₂B₂₈ oxide", "family": "silicate glasses and oxynitrides", "design": {"base": "Al", "second": "B", "second_percent": 28, "third": null, "third_percent": 0, "fourth": null, "fourth_percent": 0, "nitrogen": 0}, "nominal_atomic_percent": {"Al": 28.8, "B": 11.2, "O": 60.0}, "method": "One cell of this glass, which learned potentials quenched from the melt and DFT then relaxed. One cell's values scatter about the glass's. Springs kept the hot anions from pairing. So fast a quench leaves more disorder than a real glass has, and the composition may really crystallise or unmix. VASP then calculated the cells in r²SCAN+rVV10 at one k-point, without spin. A cell counts as relaxed if no force is over 0.15 eV/Å. A learned potential proposes how the ions follow a strain or a field, and directions in which it slides are pinned. That can leave one cell's modulus a fifth too high. The moduli are Voigt's averages, an upper bound. Neighbours are counted within 1.32 times the cation's usual distance to its three nearest anions, and their means are over the cations. The mean bond length averages each kind of bond's median. The formation energy is from the elements' crystals and molecules, whose runs had their own cutoff and k-meshes, with no correction. The electrons' responses are plain r²SCAN's. The spectrum is of independent electrons on a finer mesh, with the empty bands raised by HSE06's shift. Tauc's line is fitted where α is 30,000 to 200,000 per cm, and no gap is given where it ends well below the cells' lowest transitions. The index is at 633 nm, from ε∞ in a finite field, with that spectrum's dispersion.", "check_against_measurements": {"summary": "Against measurements on dense films and bulk glasses of oxides and oxynitrides, this method's mean error, and its root-mean-square error in a change, were: density 1% low and 5% (45 cases); Young's modulus 18% low and 21% (29 cases); index 1% high and 3% (34 cases); dielectric constant κ 3% low and 37% (76 cases); Tauc gap 13% low and 23% (31 cases, and 1 with no value). Over amorphous materials of all sorts, they were 1% high and 2% for 50 bond lengths, and 1% high and 13% for 53 coordination numbers. No formation energy or thermal conductivity was compared.", "properties": {"density": {"bar": "met", "least_change_taken_as_resolved": "12%"}, "Young's modulus": {"bar": "missed, with an error in a change of 21% (23% among films), against a bar of 11% and 64% for predicting no change", "least_change_taken_as_resolved": "26%"}, "refractive index": {"bar": "missed, with an error in a change of 4.1% among films, against a bar of 3.5% and 19% for predicting no change", "least_change_taken_as_resolved": "7%"}, "dielectric constant κ": {"bar": "missed, with an error in a change of 37% (45% among films), against a bar of 15% and 90% for predicting no change", "least_change_taken_as_resolved": "45%"}, "Tauc gap": {"bar": "missed, with an error in a change of 23%, against a bar of 9% and 39% for predicting no change", "least_change_taken_as_resolved": "26%"}, "mean bond length": {"bar": "missed, with an error in a change of 2.7% among films, against a bar of 2% and 22% for predicting no change", "least_change_taken_as_resolved": "4%"}, "mean coordination number": {"bar": "missed, with an error in a change of 13% (15% among films), against a bar of 10% and 69% for predicting no change", "least_change_taken_as_resolved": "17%"}}}, "atoms_in_the_cell": {"Al": 29, "B": 11, "O": 60}, "density_g_per_cm3": 2.854, "youngs_modulus_gpa": 139.374, "mean_coordination": 4.25, "mean_bond_length_angstrom": 1.728, "formation_energy_ev_per_atom": -3.019, "static_dielectric_constant": 6.794, "refractive_index": 1.625, "tauc_gap_ev": 6.23, "bulk_modulus_gpa": 111.09, "shear_modulus_gpa": 53.983, "electronic_dielectric_constant": 2.606, "hse06_gap_between_levels_at_gamma_ev": 5.449, "failures": [], "structure_from_the_learned_potential": {"cubic_cell_side_angstrom": 10.275, "positions_angstrom": {"Al": [[0.756, 4.846, 2.176], [3.809, 8.099, 1.368], [0.636, 7.442, 0.68], [8.036, 5.686, 5.39], [2.1, 7.167, 6.275], [7.846, 4.509, 2.155], [5.139, 5.602, 7.299], [7.894, 0.764, 5.46], [8.941, 3.41, 4.342], [5.294, 0.401, 2.998], [5.723, 9.428, 0.085], [1.649, 1.527, 7.361], [0.071, 7.671, 3.722], [7.451, 0.047, 7.958], [4.533, 0.88, 7.961], [6.201, 3.252, 9.217], [9.082, 8.118, 6.35], [3.949, 8.271, 8.352], [8.951, 2.98, 7.645], [1.342, 10.053, 1.956], [8.64, 4.593, 10.013], [8.6, 8.158, 9.453], [0.138, 0.289, 4.784], [1.725, 4.264, 4.811], [6.169, 6.393, 9.861], [8.927, 10.07, 0.968], [3.076, 1.313, 4.751], [0.071, 0.612, 9.271], [5.129, 9.502, 5.657]], "B": [[1.013, 8.46, 8.097], [5.302, 6.983, 5.451], [8.987, 5.798, 8.093], [1.765, 4.439, 7.219], [7.534, 1.475, 2.757], [2.238, 5.064, 9.793], [4.281, 5.157, 0.968], [5.011, 2.931, 1.557], [2.125, 2.47, 2.758], [2.586, 6.733, 3.604], [4.605, 2.945, 6.789]], "O": [[0.258, 0.556, 0.795], [8.752, 6.348, 6.91], [4.278, 4.218, 6.626], [9.09, 9.705, 5.533], [4.24, 0.031, 4.35], [4.864, 2.009, 2.538], [7.919, 4.954, 3.802], [9.001, 7.219, 4.752], [8.126, 8.659, 7.759], [2.577, 2.872, 4.039], [0.547, 8.069, 6.745], [8.445, 6.322, 9.262], [6.244, 6.009, 5.86], [2.363, 5.386, 3.519], [4.727, 6.473, 0.819], [8.659, 10.257, 9.483], [7.112, 5.124, 0.704], [4.779, 4.281, 1.877], [1.394, 5.753, 0.361], [2.349, 7.724, 7.996], [8.509, 3.9, 6.02], [0.222, 7.881, 9.178], [4.033, 6.798, 6.041], [4.123, 1.87, 6.093], [5.477, 2.584, 0.349], [0.159, 2.037, 8.272], [9.312, 1.672, 4.59], [1.057, 9.901, 8.232], [7.956, 3.099, 9.23], [1.731, 7.445, 4.527], [3.454, 4.675, 10.261], [7.89, 2.785, 2.779], [6.863, 8.095, 10.164], [7.646, 0.651, 1.69], [1.979, 8.606, 1.189], [2.99, 1.449, 8.444], [9.597, 4.616, 8.357], [5.142, 9.43, 1.787], [6.032, 4.917, 8.704], [3.492, 7.416, 2.935], [1.957, 4.688, 8.515], [4.096, 8.835, 9.98], [4.196, 9.543, 7.151], [6.52, 0.004, 6.313], [5.686, 8.086, 4.831], [9.444, 4.454, 1.3], [0.19, 4.19, 3.905], [5.156, 7.035, 8.367], [6.896, 0.87, 3.857], [9.284, 8.369, 0.94], [5.965, 0.237, 8.989], [1.616, 0.745, 5.649], [5.457, 2.471, 7.799], [2.214, 1.055, 2.785], [0.324, 9.477, 3.341], [0.331, 6.66, 2.332], [8.188, 1.46, 7.11], [1.67, 5.443, 6.253], [1.616, 3.249, 6.538], [1.629, 3.266, 1.841]]}}, "structure_relaxed_by_dft": {"cubic_cell_side_angstrom": 10.269, "positions_angstrom": {"Al": [[0.747, 4.84, 2.172], [3.814, 8.091, 1.372], [0.636, 7.427, 0.683], [8.028, 5.692, 5.387], [2.099, 7.166, 6.267], [7.832, 4.522, 2.156], [5.148, 5.598, 7.287], [7.877, 0.767, 5.46], [8.931, 3.42, 4.34], [5.29, 0.388, 3.005], [5.721, 9.419, 0.091], [1.648, 1.514, 7.354], [0.07, 7.67, 3.715], [7.446, 0.048, 7.958], [4.529, 0.878, 7.97], [6.196, 3.245, 9.203], [9.073, 8.12, 6.344], [3.945, 8.263, 8.35], [8.948, 2.976, 7.638], [1.361, 10.047, 1.952], [8.63, 4.59, 10.005], [8.596, 8.156, 9.453], [0.124, 0.295, 4.766], [1.729, 4.266, 4.804], [6.166, 6.389, 9.853], [8.937, 10.057, 0.986], [3.064, 1.309, 4.733], [0.071, 0.615, 9.268], [5.118, 9.503, 5.663]], "B": [[1.014, 8.457, 8.093], [5.295, 6.986, 5.434], [8.998, 5.796, 8.086], [1.761, 4.43, 7.216], [7.534, 1.487, 2.769], [2.233, 5.048, 9.79], [4.279, 5.153, 0.981], [5.004, 2.922, 1.561], [2.133, 2.48, 2.751], [2.598, 6.733, 3.604], [4.593, 2.942, 6.775]], "O": [[0.274, 0.546, 0.789], [8.75, 6.346, 6.904], [4.272, 4.222, 6.617], [9.075, 9.701, 5.517], [4.227, 0.021, 4.351], [4.856, 1.986, 2.529], [7.923, 4.972, 3.801], [8.997, 7.219, 4.747], [8.124, 8.655, 7.757], [2.585, 2.882, 4.037], [0.543, 8.065, 6.74], [8.455, 6.318, 9.261], [6.241, 6.009, 5.85], [2.366, 5.388, 3.513], [4.721, 6.473, 0.819], [8.656, 10.244, 9.489], [7.101, 5.135, 0.702], [4.773, 4.274, 1.894], [1.378, 5.739, 0.355], [2.349, 7.714, 7.992], [8.503, 3.902, 6.022], [0.224, 7.881, 9.18], [4.026, 6.801, 6.025], [4.111, 1.863, 6.078], [5.474, 2.594, 0.344], [0.157, 2.034, 8.26], [9.295, 1.678, 4.584], [1.057, 9.904, 8.222], [7.95, 3.101, 9.22], [1.727, 7.45, 4.52], [3.448, 4.671, 0.002], [7.865, 2.805, 2.795], [6.86, 8.088, 10.153], [7.675, 0.664, 1.706], [1.987, 8.589, 1.195], [2.986, 1.453, 8.444], [9.601, 4.607, 8.349], [5.146, 9.418, 1.79], [6.036, 4.911, 8.691], [3.515, 7.418, 2.948], [1.964, 4.671, 8.511], [4.097, 8.827, 9.976], [4.189, 9.538, 7.158], [6.507, 0.006, 6.324], [5.694, 8.095, 4.831], [9.43, 4.448, 1.301], [0.195, 4.181, 3.901], [5.15, 7.026, 8.36], [6.88, 0.877, 3.866], [9.28, 8.355, 0.944], [5.962, 0.237, 8.991], [1.601, 0.747, 5.635], [5.448, 2.466, 7.791], [2.22, 1.057, 2.788], [0.319, 9.474, 3.326], [0.336, 6.651, 2.335], [8.184, 1.458, 7.109], [1.672, 5.44, 6.251], [1.609, 3.24, 6.531], [1.636, 3.277, 1.832]]}}, "run_times": ["melt and quench on the learned potential PET-MAD-S 1.6 (with VASP's single points, to correct its pressure), 6 runs (100 atoms): 3,106 to 6,764 s each on 4 vCPUs (AMD EPYC, Intel Xeon).", "r²SCAN+rVV10 relaxation in VASP, 6 runs (100 atoms): 218 to 382 s each on 16 vCPUs (AMD EPYC, Intel Xeon).", "r²SCAN response to a field in VASP, 4 runs (100 atoms): 616 to 1,079 s each on 16 vCPUs (AMD EPYC, Intel Xeon).", "r²SCAN+rVV10 force constants in VASP, 4 runs (100 atoms): 369 to 625 s each on 16 vCPUs (AMD EPYC).", "r²SCAN+rVV10 elastic constants in VASP, 6 runs (100 atoms): 574 to 1,005 s each on 16 vCPUs (AMD EPYC, Intel Xeon).", "HSE06 levels in VASP, 4 runs (100 atoms): 90 to 118 s each on 16 vCPUs (AMD EPYC, Intel Xeon).", "r²SCAN optical spectrum in VASP, 4 runs (100 atoms): 286 to 770 s each on 16 vCPUs (AMD EPYC, Intel Xeon)."]}